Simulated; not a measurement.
{"formula": "BaSrPtAl", "space_group": "R3m", "property": "one free layer's structure and bands, and the energy to peel it off the crystal", "method": {"name": "r²SCAN+rVV10", "program": "dft", "known_error": "Layers with moments or a Hubbard U are all but untested against measurement, and in our tests of r²SCAN+rVV10 on others its exfoliation energies lay within the wide scatter of measurements for three crystals and 35% under the one measurement for a fourth, and of gapless layers only graphene has been compared, whose work function it put 0.3 eV too low."}, "notes": ["Energies are for each Å² that the layer has in the crystal.", "The layer is polar, so its work functions are for its lower face and then its upper one, by the heights in its structure.", "The layer's values leave out spin–orbit coupling.", "The free layer keeps the order of spins that it has within the crystal, and no other was tried.", "r²SCAN can give a metal moments that the real one lacks, so the layer's may be false, and so may the bands that it has with them.", "The layer was relaxed with about 14 Å of vacuum between its images, keeping its symmetry, and wasn't tested for distortions or unstable vibrations. Its cell is converged to about 0.3% by its stress, with any steps made between relaxations in fixed cells.", "The space group and the ground state are the bulk crystal's, as are the sizes of the errors in the later notes, though their warnings about the method hold for the layer too."], "caution": "Some of these results are doubtful; see the notes after them.", "structure": {"free_layer": {"layer_group_in_its_standard_setting": "p3m1", "cell": {"a": 4.458, "b": 4.458, "gamma": 120.0}, "columns": ["element", "x", "y", "height_Å"], "atoms": [["Ba", 0.0, 0.0, -2.067], ["Sr", 0.0, 0.0, 2.067], ["Pt", 0.6667, 0.3333, 0.116], ["Al", 0.3333, 0.6667, 0.099]], "relaxed_in": "r²SCAN+rVV10"}, "bulk_crystal": {"cell": {"a": 4.364, "c": 25.437}, "sites": [["Ba", "3a", 0, 0, 0], ["Sr", "3a", 0, 0, 0.1752], ["Pt", "3a", 0, 0, 0.7582], ["Al", "3a", 0, 0, 0.425]], "relaxed_in": "r²SCAN+rVV10", "starting_structure": "a calculated one from the Alexandria database"}}, "values": {"exfoliation_energy_meV_per_Å2": 38.6, "exfoliation_energy_meV_per_atom": 159, "layer_band_gap_eV": 0.0, "layer_states_at_fermi_level_per_eV_per_atom": 0.94, "layer_work_function_eV": [2.57, 2.59], "layer_step_in_vacuum_level_eV": 0.02, "layer_magnetic_order": "ferromagnetic", "layer_net_moment_μB_per_formula_unit": 0.31, "layer_thickness_between_outermost_nuclei_Å": 4.13, "layer_strain_when_freed_percent": 2.2, "layer_spacing_in_the_crystal_Å": 8.48, "shortest_contact_between_layers_Å": 4.75}, "ground_state": {"method": "r²SCAN+rVV10", "program": "dft", "energy_above_hull_meV_per_atom": 56, "magnetic_order": "ferromagnetic", "kind_of_order_is_decided_in_this_method": false}, "notes_on_the_results": {"notes": ["Those differ slightly, which adds to the error of any difference between the runs, and can by itself fail a check.", "The shortest contact between the crystal's layers is Ba–Sr, which may be partly a chemical bond, unlike those in the van der Waals crystals of our tests.", "The remaining notes are on the crystal's structure and ground state.", "The magnetic order is undecided, since no order with opposed spins was tried. DFT often gives a metal weak moments that the real one lacks, so this one's may not be real."]}, "run_times": {"this_property": ["r²SCAN+rVV10 single point, 6 runs (4 atoms, 1,352 k-points, spin-polarised): 49 to 89 s each on 16 vCPUs (AMD EPYC), summing to 6.9 min.", "r²SCAN+rVV10 single point, 3 runs (4 atoms, 169 k-points, spin-polarised, cell with vacuum): 96 s to 2.5 min each on 4 vCPUs (AMD EPYC), summing to 6.2 min.", "r²SCAN+rVV10 relaxation in a fixed cell, 5 runs (4 atoms, 169 k-points, spin-polarised, cell with vacuum): from 61 s (3 steps) to 3.1 min (4 steps) on 16 vCPUs (AMD EPYC), summing to 8.8 min.", "r²SCAN+rVV10 single point with band energies (4 atoms, 169 k-points, bands at 111 k-points, spin-polarised, cell with vacuum): 60 s on 16 vCPUs (Intel Xeon).", "Together these used 4.9 vCPU-hours."]}}